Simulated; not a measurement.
{"formula": "K2S3O6", "space_group": "Pnma", "property": "Bader charges", "method": {"name": "r²SCAN, with Bader's analysis of the density", "program": "our DFT code", "known_error": "In our tests on over 100 crystals, our DFT code's and VASP's mean charges of an element differed by 0.01 e in the median, and by about 0.3 e at most, in perchlorates, where our DFT code's match a calculation with all the electrons."}, "notes": ["Sites are numbered by element in the order of the structure's list, and are given only where an element's atoms differ by 0.05 e or more.", "A Bader charge is not an oxidation state: in a salt it's usually smaller, and in an alloy it also counts how the atoms share the space.", "Our own script averages the atoms' charges, and gives any maximum of the density on a bond between two like atoms of a non-metal or metalloid to those atoms.", "The remaining notes are on the crystal's structure and ground state.", "The gap in r²SCAN is typically 20 to 30% too narrow, by our tests."], "caution": "The crystal's structure or ground state is in some doubt; see the notes after the results.", "values": {"mean_charges_e": {"K": 0.91, "S": 2.19, "O": -1.39}, "charges_of_unlike_sites_e": {"S1": 3.36, "S2": -0.13, "S3": 3.32}, "mean_basin_volumes_Å3": {"K": 20.1, "S": 12.7, "O": 18.4}}, "structure": {"cell": {"a": 9.819, "b": 5.726, "c": 13.688}, "sites": [["K", "4c", 0.1322, 0.25, 0.0906], ["K", "4c", 0.1766, 0.25, 0.7607], ["S", "4c", 0.0313, 0.25, 0.3216], ["S", "4c", 0.0929, 0.25, 0.4699], ["S", "4c", 0.3053, 0.25, 0.4697], ["O", "4c", 0.3255, 0.25, 0.5757], ["O", "4c", 0.3838, 0.25, 0.1651], ["O", "8d", 0.0828, 0.0375, 0.2761], ["O", "8d", 0.1445, 0.5381, 0.9227]], "relaxed_in": "r²SCAN", "starting_structure": "a measured one from the Crystallography Open Database"}, "ground_state": {"method": "r²SCAN", "program": "our DFT code", "energy_above_hull_meV_per_atom": 41, "magnetic_order": "none"}, "notes_on_the_results": {"notes": ["The remaining notes are on the crystal's structure and ground state.", "The crystal's relaxation moved far from the starting structure."]}, "run_times": {"this_property": ["Our DFT code, r²SCAN single point with Bader charges (44 atoms, 60 k-points): 28 s on 16 vCPUs (AMD EPYC)."]}}